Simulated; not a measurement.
{"formula": "NaFePO4", "space_group": "Pnma", "property": "electric field gradients and quadrupole couplings", "method": {"name": "r²SCAN+U (U = 2.5 eV on Fe)", "program": "dft", "known_error": "In our tests on 74 crystals, none a known magnet or with a U, 83 quadrupole couplings lay typically 10% from the measured ones, but small ones can be far off, and in four salts with nearly degenerate d orbitals Fe's Mössbauer splittings were mostly 1.6 to 3 times too large."}, "notes": ["The gradients are for atoms at rest. Vzz is the tensor's principal value of largest size. A coupling is the size of eQVzz/h, for the isotope's tabulated quadrupole moment Q (Stone, IAEA, INDC(NDS)-0833, 2021). A site's number counts its element's sites in the structure's order.", "The gradients are those of the magnetic state, whose order, uneven filling of the orbitals or slight distortion can give a site a gradient or an asymmetry that the structure's symmetry forbids. Where it makes a site's atoms differ, the largest is given. An NQR line leaves out the hyperfine field of that order, which would split it.", "The remaining notes are on the crystal's structure and ground state.", "In our tests on oxides, the gap in r²SCAN with a U missed measured ones by 0.5 eV on average, and was about as often too wide as too narrow.", "r²SCAN+U can choose the wrong magnetic order, or give one to a crystal that really has none."], "caution": "Some of these results are doubtful; see the notes after them.", "structure": {"cell": {"a": 9.005, "b": 6.854, "c": 5.034}, "sites": [["Na", "4c", 0.1499, 0.25, 0.4707], ["Fe", "4a", 0, 0, 0], ["P", "4c", 0.3245, 0.25, 0.9664], ["O", "4c", 0.1519, 0.25, 0.9557], ["O", "4c", 0.3838, 0.25, 0.2543], ["O", "8d", 0.1204, 0.5673, 0.3203]], "relaxed_in": "r²SCAN+U (U = 2.5 eV on Fe)", "starting_structure": "a measured one from the Crystallography Open Database"}, "values": {"sites": {"Na": {"Vzz_1e21_V_per_m2": -0.94, "asymmetry": 0.97, "Vzz_axis": "along b", "isotope": "23Na", "quadrupole_coupling_size_MHz": 2.36, "highest_NQR_line_MHz": 1.35}, "Fe": {"Vzz_1e21_V_per_m2": 12.2, "asymmetry": 0.48}, "P": {"Vzz_1e21_V_per_m2": -0.82, "asymmetry": 0.35}, "O1": {"Vzz_1e21_V_per_m2": 8.94, "asymmetry": 0.29, "isotope": "17O", "quadrupole_coupling_size_MHz": 5.54, "highest_NQR_line_MHz": 1.63}, "O2": {"Vzz_1e21_V_per_m2": 8.91, "asymmetry": 0.19, "isotope": "17O", "quadrupole_coupling_size_MHz": 5.51, "highest_NQR_line_MHz": 1.64}, "O3": {"Vzz_1e21_V_per_m2": 9.1, "asymmetry": 0.18, "isotope": "17O", "quadrupole_coupling_size_MHz": 5.63, "highest_NQR_line_MHz": 1.68}}}, "ground_state": {"method": "r²SCAN+U", "program": "dft", "energy_above_hull_meV_per_atom": 0, "magnetic_order": "antiferromagnetic"}, "notes_on_the_results": {"notes": ["Where the asymmetry is near 1, Vzz's sign and axis say little.", "The remaining notes are on the crystal's structure and ground state.", "The lowest calculated mixture of competing phases rests on the fitted energy of Fe, with which that metal's compounds are usually off by 0.1 eV for each of its atoms, and seldom by over 0.3. Alloys and other metal-rich compounds of Fe are left out in r²SCAN+U, and one of them might lower the mixture.", "The electrons with a U may settle in several states, and this is the lowest that a search found in this cell."]}, "run_times": {"this_property": ["r²SCAN+U single point with electric field gradients (28 atoms, 144 k-points, spin-polarised): 50 s on 16 vCPUs (AMD EPYC)."]}}